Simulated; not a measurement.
{"formula": "MoTe2", "space_group": "P-6m2", "property": "point defect", "of": {"defect": "Te vacancy", "site": ["Te", "2h", "1/3", "2/3", 0.0624]}, "method": {"name": "HSE06 supercell at one k-point, with the atoms held where r²SCAN+rVV10 left them after a search in PBEsol, and corrected for its size", "program": "VASP 6.6.1, with our DFT code for the band gap and the permittivities, and pydefect 0.10.1 for the correction", "known_error": "Seven anion vacancies' levels were 0.5 eV from measured ones on average."}, "notes": ["The remaining notes are on the crystal's structure and ground state.", "Without spin–orbit coupling, a narrow gap in r²SCAN+rVV10 of a compound of Sb, Te, Hg or Tl can be too wide as well as too narrow."], "caution": "Some of these results are doubtful; see the notes after them.", "values": {"stable_charges": null, "transition_levels": null}, "structure": {"cell": {"a": 3.547, "c": 28.715}, "sites": [["Mo", "1a", 0, 0, 0], ["Mo", "1d", "1/3", "2/3", 0.5], ["Mo", "2g", 0, 0, 0.2523], ["Te", "2g", 0, 0, 0.4376], ["Te", "2h", "1/3", "2/3", 0.0624], ["Te", "2i", "2/3", "1/3", 0.1899], ["Te", "2i", "2/3", "1/3", 0.3147]], "relaxed_in": "r²SCAN+rVV10", "starting_structure": "a calculated one from the Open Quantum Materials Database"}, "ground_state": {"method": "r²SCAN+rVV10", "program": "our DFT code", "energy_above_hull_meV_per_atom": 8, "magnetic_order": "none"}, "notes_on_the_results": {"notes": ["Charges from +2 to −2 were calculated, in a supercell of 108 atoms whose images lie 10.6 Å apart. There, at one mean-value k-point, away from Γ, VASP relaxed 13 defect structures with PBEsol, and then, with r²SCAN+rVV10, the best at each charge that the defect held. A relaxation stops, often at its first step in the second functional, once it is predicted to gain under 4 meV more in the first or 8 meV in the second, and that gain is counted. One that runs out of steps may have up to 50 meV left. The size correction (after Kumagai and Oba) uses a static permittivity taken as 8 to 20 by axis. In our DFT code's perturbation theory with r²SCAN a polar vibration is too near zero in frequency to fix the permittivity, and that vibration is taken as real and very soft. Of three sites it is on the one that is lowest at a charge of +2, by 0.06 and 0.07 eV in PBEsol. Its other charges were started only there, and on another site its levels may differ. Of the four sites that Te has, only three were calculated.", "VASP then ran HSE06 on three of the defect's structures and on the perfect cell, with the atoms held. Those are the states that were stable in r²SCAN or might become so, and the hybrid hasn't tested any other charge. The valence-band top is the perfect cell's highest level, moved by r²SCAN's step from its k-point to the true top, and the gap of 1.3 eV is HSE06's by our DFT code. These values leave out spin–orbit coupling, which narrows the ground state's gap by 0.02 eV.", "Its levels in HSE06 aren't settled, since not every run finished soundly.", "Counting from the valence-band top, the study from r²SCAN+rVV10's energies, in the same gap, has (0/−1) at 0.85 eV; (−1/−2) at 1.07 eV.", "These further numbers aren't settled. By HSE06's own states, at 0 and −1, (0/−1) lies 0.58 eV below the conduction-band bottom.", "The remaining notes are on the crystal's structure and ground state.", "The crystal lies 8 meV per atom above another structure of this formula, a measured one (COD 9009147) in space group P6_3/mmc."]}, "run_times": {"this_property": ["Our DFT code, r²SCAN single point, 2 runs (12 atoms): 7 s (49 k-points) and 28 s (242 k-points) on 4 vCPUs (AMD EPYC).", "Our DFT code, r²SCAN single point with band energies, 3 runs (12 atoms, 49 k-points): from 10 s (bands at 14 k-points) to 16 s (bands at 39 k-points) on 4 vCPUs (AMD EPYC), summing to 38 s.", "Our DFT code, HSE06 single point with band energies (12 atoms, 64 k-points, bands at 2 k-points): 2.1 min on 16 vCPUs (Intel Xeon).", "Our DFT code, r²SCAN single point with band energies (12 atoms, 64 k-points, bands at 4 k-points): 16 s on 4 vCPUs (Intel Xeon).", "Our DFT code, r²SCAN DFPT Γ-point phonons, permittivity and Born charges with their ground state (12 atoms, 162 k-points, further k-points of its own for the field's response): 2.2 min on 16 vCPUs (Intel Xeon).", "pydefect, finite-size charge corrections, 13 runs: 2 to 4 s each on 4 vCPUs, summing to 38 s.", "Its runs, timed or not, include those on the perfect crystal, and the semilocal search for the defect's structures."]}}